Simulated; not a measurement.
{"formula": "Nb2TeO8", "space_group": "C2/m", "property": "electronic permittivity and Born charges", "method": {"name": "HSE06 perturbation theory, with the ions held, on the structure from r²SCAN", "program": "dft", "known_error": "In our tests of HSE06 on 19 crystals without moments, the electronic permittivity was typically 2% from the measured one, and at worst 35% too low."}, "notes": ["The indices and the reflectance, at normal incidence, hold well below the gap and above the vibrations, and the polarisability is by Clausius and Mossotti's relation. A single permittivity is a mean over directions, and the single index and the reflectance follow from the mean electronic permittivity. The principal indices are listed lowest first, and the birefringence is their spread.", "Tensors have x along a and y in the plane of a and b, and a Born tensor is that of the atom at its site's listed position, with a row for each direction of the field. An element's sites are numbered in the structure's order.", "The structure's stability wasn't tested in HSE06.", "The values leave out spin–orbit coupling.", "The remaining notes are on the crystal's structure and ground state.", "The gap in r²SCAN is typically 20 to 30% too narrow, by our tests."], "structure": {"cell": {"a": 9.078, "b": 6.009, "c": 5.755, "beta": 96.58}, "sites": [["Nb", "4i", 0.3725, 0, 0.3023], ["Te", "2a", 0, 0, 0], ["O", "4i", 0.1589, 0, 0.2449], ["O", "4i", 0.3928, 0, 0.6188], ["O", "8j", 0.1013, 0.2223, 0.8427]], "relaxed_in": "r²SCAN", "starting_structure": "a calculated one from the Alexandria database"}, "values": {"electronic_permittivity": 3.79, "refractive_index": 1.95, "principal_refractive_indices": [1.827, 1.946, 2.059], "birefringence": 0.232, "reflectance_below_the_gap": 0.103, "electronic_polarisability_Å3_per_formula_unit": 17.9, "electronic_permittivity_tensor": [[3.82, 0, 0.45], [0, 3.79, 0], [0.45, 0, 3.76]], "born_charges_e": [{"site": "Nb", "mean": 5.48, "tensor": [[5.79, 0, 0.63], [0, 5.24, 0], [2.04, 0, 5.42]]}, {"site": "Te", "mean": 7.24, "tensor": [[6.96, 0, 1.59], [0, 8.16, 0], [-0.96, 0, 6.59]]}, {"site": "O1", "mean": -2.49, "tensor": [[-4.33, 0, -1.29], [0, -1.43, 0], [-1.33, 0, -1.71]]}, {"site": "O2", "mean": -1.87, "tensor": [[-1.88, 0, -0.73], [0, -0.65, 0], [-1.11, 0, -3.09]]}, {"site": "O3", "mean": -2.37, "tensor": [[-1.53, -0.77, 0.29], [-0.85, -3.62, 1.45], [0.44, 1.54, -1.96]]}]}, "ground_state": {"method": "r²SCAN", "program": "dft", "energy_above_hull_meV_per_atom": 65, "magnetic_order": "none"}, "run_times": {"this_property": ["HSE06 single point (11 atoms, 30 k-points): 10 s on 16 vCPUs (Intel Xeon).", "HSE06 DFPT permittivity and Born charges with their ground state (11 atoms, 30 k-points, further k-points of its own for the field's response): 56 s on 16 vCPUs (Intel Xeon).", "Together these used 18 vCPU-minutes."]}}